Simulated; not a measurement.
{"formula": "ScPt2Au", "space_group": "I-4m2", "property": "optical response and colour of a metal", "method": {"name": "r²SCAN", "program": "dft", "known_error": "In our tests on 21 metals, its reflectance near 633 nm missed the measured one by 4 percentage points in the median, but by 19 to 28 in copper, TiN and AuAl₂, and in an earlier test by 38 in VN."}, "notes": ["The spectrum is that of independent particles, without local fields or spin–orbit coupling. The free electrons' damping isn't calculated, but taken as 0.1 eV. The transitions between bands are smeared by 0.1 eV, and their lifetimes, which would smooth peaks and dips, are left out.", "A reflectance is a flat surface's at normal incidence, and the colour is that of its mirror reflection in daylight. They and ε are means over polarisations. The film is free-standing and has that mean ε, and the sunlight is AM1.5G. The sphere is far smaller than the wavelength, and a value for a range is a mean over photon energy. The dip is the lowest clear local minimum from 390 to 750 nm, and its place is only rough.", "r²SCAN puts the filled d bands of Au too high, so any transitions from them begin too low, in a true metal by some tenths of an eV.", "The lowest plasmon is taken as the first energy at which ε₁ rises through zero with an ε₂ under 2, or under 5 if that zero is sharp. The strongest peak of energy loss can lie far higher. Over 8 eV ε₁ often grazes zero, so the plasmon can be many eV wide, and another zero could have counted. Its energy hasn't been tested against measurement."], "caution": "The crystal's structure or ground state is in some doubt; see the notes after the results.", "structure": {"cell": {"a": 3.979, "c": 8.338}, "sites": [["Sc", "2a", 0, 0, 0], ["Pt", "2b", 0, 0, 0.5], ["Pt", "2c", 0, 0.5, 0.25], ["Au", "2d", 0, 0.5, 0.75]], "relaxed_in": "r²SCAN", "starting_structure": "a calculated one from the Alexandria database"}, "values": {"unscreened_plasma_energy_of_free_electrons_eV": 3.93, "least_unscreened_plasma_energy_over_polarisations_eV": 3.17, "polarisation_of_plasmon_and_onset": "along c", "lowest_plasmon_eV": 10.74, "interband_onset_eV": null, "reflectance_percent": {"450 nm": 53, "550 nm": 52, "633 nm": 48, "650 nm": 49}, "permittivity_at_633_nm": {"ε1": 15, "ε2": 19}, "dip_in_reflectance": {"wavelength_nm": 630, "reflectance_percent": 48}, "interband_ε2": {"0.5 eV": 29, "0.75 eV": 29, "1 eV": 22, "1.25 eV": 17, "1.5 eV": 16, "2 eV": 19, "3 eV": 21, "5 eV": 9.3}, "colour_CIELAB": {"L*": 77, "a*": -1, "b*": -2, "C*": 3}, "sunlight_absorbed_by_an_opaque_piece_percent": 47, "daylight_through_a_10_nm_film_percent": 17, "width_of_hyperbolic_range_eV": 0.0, "absorption_of_a_small_sphere_in_water_um2_per_um3": {"400 to 700 nm": 9.5, "700 to 1350 nm": 4.4}, "mean_interband_ε2_from_800_to_2500_nm": 23}, "ground_state": {"method": "r²SCAN", "program": "dft", "energy_above_hull_meV_per_atom": 80, "magnetic_order": "none"}, "notes_on_the_results": {"notes": ["The free electrons' plasma energy is 3.93 eV (3.2 across c and 5.1 along c). The plasmon is given for light polarised along c, where the crystal conducts best. That polarisation's ε₁ first rises through zero at 1.83 eV, but with an ε₂ of 13 that is too damped to count as a plasmon. The lowest zero that is sharp, or has little loss, is the plasmon at 10.74 eV.", "Up to 8 eV, the mean ε₂ of the transitions between bands has local peaks of 34 at 0.6 eV, 25 at 2.3 eV and 22 at 4.0 eV. For light polarised along c, the ε₂ of the transitions between bands is already over 1 at 0.3 eV, the lowest energy that is looked at, so no onset is given. A clear window, in which it stays under 1 just above the plasmon, is looked for only where the plasmon lies under 5 eV.", "At 633 nm, depending on the polarisation, it reflects 52% across c and 42% along c, a contrast of 10 points.", "The absorption of a small sphere of it in water has no strong, clear peak between 0.5 and 5 eV, but rises to 56 μm² per μm³ by 5 eV. The sphere's plasmon needs ε₁ near −3.5 and a small ε₂.", "From 0.47 eV to 1.83 eV, ε₁ is negative for one polarisation and positive for another, and that is the widest of several such stretches. But to count as hyperbolic it has to be larger in size than ε₂ in both, and no such range is 0.05 eV wide. Within that stretch it comes nearest at 0.84 eV, where ε is 13 + 20i across c and −28 + 43i along c.", "The remaining notes are on the crystal's structure and ground state.", "Another structure of this formula, one from Alexandria in space group P4/mmm, lies 74 meV per atom below the crystal."]}, "run_times": {"this_property": ["r²SCAN single point with independent-particle optics (4 atoms, 864 k-points, 70 bands, k·p interpolation between the k-points): 33 s on 4 vCPUs (AMD EPYC)."]}}